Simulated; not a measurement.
{"material": "amorphous Al₀.₈Ge₀.₂O₁.₆ on 4H-SiC", "family": "amorphous insulators on GaN and silicon carbide", "design": {"channel": "4H-SiC", "host": "Al", "guest": "Ge", "share": 0.2, "nitrogen": 0}, "what": "one cell of amorphous Al₀.₈Ge₀.₂O₁.₆", "formula": "Al36Ge9O72", "method": "Quenched from the melt with the learned potential PET-MAD, which also gave the vibrations, and relaxed with its cell in r²SCAN (our DFT code). The gap with vibrations is from one snapshot, so its difference from the gap at rest is noisy. A gap is at Γ. It passes over one filled level for every 20 anions, and up to as many empty ones that are spread over fewer than ten atoms. Our DFT code is version 0.2.0, and VASP is version 6.6.1, in our patched build r10. PET-MAD gives forces in two ways, as the gradient of its energy and by a quicker direct prediction, which needn't agree with it. This cell was quenched with the gradient, and the glasses in the method's own check against measurements with the direct forces. The optical permittivity is from r²SCAN in VASP.", "check_against_measurements": {"summary": "Barriers for holes were compared with 18 photoemission values from three groups, mostly of simple oxides on GaN. A change of insulator within one group's values was 0.63 eV off, against 1.03 eV for predicting no change, but among the metal oxides alone it was hardly better than predicting no change. Barriers for electrons failed the same check (1.6 eV off, no better than no change), and oxynitrides, the interface's own dipole and the other properties are unchecked.", "properties": {"barrier for holes": {"bar": "missed, with an error in a change of 0.63 eV, where 0.5 was allowed and predicting no change gives 1.03", "least_change_taken_as_resolved": "0.65 eV"}}, "failed": {"barrier for electrons": "an error in a change of 1.63 eV, against a bar of 0.50 and 1.60 for predicting no change"}}, "known_limit": "Against 12 measured cases on GaN and SiC, ten of this method's conduction edges were within about 0.8 eV, as often high as low. MgO's was about 3 eV too low, and that of an oxide of Al and Ti 1.5 eV too high. So a change in the barrier for electrons between insulators was no better than predicting none.", "caveats": ["By our own rule, a cell is partly crystallised if its cations' strongest Bragg peak is over half a perfect crystal's. Glassy ones have 0.15 to 0.4 of it, and some lie between.", "The hybrid's gaps of these glasses can miss those of real films by about 2 eV either way. Silica's is 9.9 eV against a measured 8.9 (Afanas'ev and Stesmans, 2000), and MgO's barriers on GaN are 2.3 eV for holes and 0.1 for electrons, against a measured 1.2 and 2.8 (Supardan and colleagues, 2019)."], "quench_ps": 14.4, "partly_crystallised": false, "density_g_cm3": 3.491, "optical_permittivity_zz": 2.839, "gap_ev": {"r2scan": 3.77, "hse06": 4.922, "dielectric_dependent_pbe0": 6.733, "dielectric_dependent_pbe0_with_vibrations": 5.901}, "cations": {"Al": {"anions_around": 4.75, "median_bond_angstrom": 1.823}, "Ge": {"anions_around": 4.333, "median_bond_angstrom": 1.768}}, "largest_force_left_ev_angstrom": 0.028, "structure_from_learned_potential": {"lattice_angstrom": [[10.971, 0.0, 0.0], [0.0, 10.971, 0.0], [0.0, 0.0, 10.971]], "sites_fractional": [["O", 0.3133, 0.951, 0.3576], ["O", 0.2396, 0.7966, 0.82], ["O", 0.4877, 0.4102, 0.346], ["O", 0.4518, 0.7413, 0.4044], ["Al", 0.3651, 0.1904, 0.6141], ["O", 0.2877, 0.8081, 0.5932], ["O", 0.5248, 0.8841, 0.5585], ["Al", 0.1444, 0.5199, 0.4125], ["Al", 0.6398, 0.3338, 0.1239], ["Al", 0.6376, 0.4484, 0.8717], ["O", 0.8179, 0.9101, 0.009], ["Al", 0.9661, 0.9001, 0.0727], ["Al", 0.3454, 0.9249, 0.1896], ["O", 0.6065, 0.6401, 0.8962], ["Al", 0.7084, 0.0305, 0.421], ["O", 0.826, 0.4929, 0.6055], ["Al", 0.8625, 0.3714, 0.7083], ["Al", 0.676, 0.1648, 0.9253], ["Al", 0.2496, 0.6875, 0.6978], ["Al", 0.0396, 0.7778, 0.4979], ["O", 0.9832, 0.5835, 0.7823], ["O", 0.968, 0.0229, 0.1779], ["O", 0.7129, 0.3049, 0.2656], ["O", 0.8965, 0.715, 0.5277], ["Al", 0.0767, 0.1558, 0.7238], ["Al", 0.1049, 0.2669, 0.2494], ["O", 0.6181, 0.5971, 0.4182], ["O", 0.2693, 0.2807, 0.2761], ["O", 0.3739, 0.2137, 0.4539], ["O", 0.1592, 0.2416, 0.0941], ["O", 0.2143, 0.2289, 0.668], ["Al", 0.4208, 0.4943, 0.7197], ["O", 0.1144, 0.6823, 0.3853], ["Ge", 0.473, 0.5823, 0.3328], ["Ge", 0.5824, 0.7092, 0.7545], ["O", 0.4661, 0.6043, 0.1742], ["Al", 0.9145, 0.5275, 0.9116], ["Al", 0.2425, 0.7958, 0.99], ["O", 0.076, 0.4208, 0.3019], ["O", 0.8561, 0.5379, 0.2171], ["O", 0.0154, 0.3333, 0.7007], ["O", 0.604, 0.2862, 0.8498], ["O", 0.6607, 0.6865, 0.6156], ["O", 0.6871, 0.8731, 0.3793], ["O", 0.3387, 0.9337, 0.0168], ["Al", 0.8128, 0.1767, 0.2037], ["Ge", 0.4191, 0.0456, 0.9341], ["O", 0.1184, 0.1341, 0.3471], ["O", 0.861, 0.6524, 0.9874], ["O", 0.9053, 0.8601, 0.7709], ["O", 0.509, 0.2429, 0.1544], ["O", 0.7038, 0.0419, 0.2003], ["Ge", 0.3777, 0.8827, 0.4863], ["Al", 0.9694, 0.4373, 0.1805], ["Ge", 0.8344, 0.6719, 0.1399], ["O", 0.2593, 0.5268, 0.6993], ["Ge", 0.9921, 0.0326, 0.3376], ["O", 0.8003, 0.4348, 0.8479], ["O", 0.7134, 0.0202, 0.5825], ["O", 0.6147, 0.4637, 0.0367], ["O", 0.6315, 0.3591, 0.5227], ["Al", 0.5714, 0.9924, 0.6717], ["Al", 0.6717, 0.5167, 0.5609], ["O", 0.3541, 0.0917, 0.2003], ["Al", 0.5904, 0.294, 0.6762], ["O", 0.3356, 0.6564, 0.0077], ["O", 0.1352, 0.5891, 0.1442], ["O", 0.0636, 0.5203, 0.5563], ["O", 0.3277, 0.0243, 0.5789], ["O", 0.421, 0.9788, 0.788], ["O", 0.4454, 0.4712, 0.8806], ["O", 0.5672, 0.0593, 0.9853], ["O", 0.9906, 0.4214, 0.0136], ["O", 0.5846, 0.1294, 0.3739], ["Al", 0.6618, 0.8834, 0.2168], ["Al", 0.2866, 0.1194, 0.3548], ["Al", 0.5408, 0.0907, 0.2099], ["Al", 0.34, 0.3636, 0.3924], ["O", 0.5077, 0.9248, 0.2028], ["O", 0.0892, 0.7491, 0.6553], ["Al", 0.4917, 0.5828, 0.0089], ["Al", 0.2927, 0.5543, 0.1414], ["O", 0.4245, 0.3404, 0.6693], ["Al", 0.3405, 0.3587, 0.9236], ["O", 0.1411, 0.9963, 0.7549], ["Al", 0.0659, 0.8548, 0.7965], ["O", 0.4333, 0.6646, 0.7142], ["O", 0.3054, 0.5371, 0.3201], ["O", 0.6975, 0.7412, 0.166], ["Al", 0.1089, 0.7206, 0.2281], ["Ge", 0.7856, 0.908, 0.8559], ["O", 0.7465, 0.2297, 0.0527], ["Al", 0.817, 0.1084, 0.6668], ["O", 0.2325, 0.4084, 0.4958], ["O", 0.0392, 0.9101, 0.4165], ["Ge", 0.0845, 0.2936, 0.96], ["O", 0.5967, 0.481, 0.708], ["O", 0.9465, 0.272, 0.2016], ["O", 0.2237, 0.8176, 0.1662], ["O", 0.8498, 0.1026, 0.3699], ["Al", 0.1589, 0.3965, 0.6467], ["O", 0.964, 0.0981, 0.629], ["O", 0.0218, 0.1746, 0.8814], ["O", 0.3583, 0.1959, 0.9591], ["Al", 0.337, 0.2459, 0.1292], ["O", 0.3369, 0.4071, 0.0796], ["Al", 0.2806, 0.9364, 0.7092], ["Al", 0.602, 0.2949, 0.3821], ["O", 0.7552, 0.0655, 0.8194], ["O", 0.9598, 0.7756, 0.1823], ["O", 0.7598, 0.2555, 0.6783], ["Ge", 0.948, 0.6045, 0.629], ["O", 0.637, 0.8659, 0.7844], ["O", 0.0791, 0.8513, 0.967], ["O", 0.5239, 0.1442, 0.6583], ["O", 0.1927, 0.3718, 0.8723], ["Al", 0.6087, 0.7604, 0.4724]]}, "structure_after_r2scan": {"lattice_angstrom": [[11.003, 0.098, -0.082], [0.098, 10.817, -0.069], [-0.082, -0.069, 11.099]], "sites_fractional": [["O", 0.3145, 0.9508, 0.3585], ["O", 0.2359, 0.7942, 0.8215], ["O", 0.4886, 0.4074, 0.3486], ["O", 0.4514, 0.74, 0.4074], ["Al", 0.3665, 0.1905, 0.612], ["O", 0.2894, 0.8068, 0.5945], ["O", 0.5252, 0.8851, 0.5587], ["Al", 0.1402, 0.5207, 0.4092], ["Al", 0.6383, 0.3292, 0.1246], ["Al", 0.6415, 0.4481, 0.873], ["O", 0.8206, 0.9164, 0.0071], ["Al", 0.9671, 0.9047, 0.0724], ["Al", 0.3458, 0.9251, 0.1902], ["O", 0.6059, 0.6356, 0.8973], ["Al", 0.7102, 0.0283, 0.4249], ["O", 0.8261, 0.4945, 0.6068], ["Al", 0.8643, 0.3716, 0.7075], ["Al", 0.6756, 0.1611, 0.924], ["Al", 0.2475, 0.6875, 0.6969], ["Al", 0.0372, 0.7788, 0.4975], ["O", 0.9835, 0.5854, 0.7803], ["O", 0.9588, 0.027, 0.182], ["O", 0.7127, 0.3027, 0.2648], ["O", 0.8942, 0.719, 0.5269], ["Al", 0.0781, 0.1606, 0.7217], ["Al", 0.1045, 0.2684, 0.2469], ["O", 0.6194, 0.5945, 0.42], ["O", 0.2678, 0.283, 0.2755], ["O", 0.3721, 0.2123, 0.4535], ["O", 0.158, 0.239, 0.0945], ["O", 0.2168, 0.2321, 0.6677], ["Al", 0.4195, 0.4926, 0.7224], ["O", 0.1112, 0.6835, 0.3829], ["Ge", 0.4735, 0.581, 0.3347], ["Ge", 0.5815, 0.7046, 0.7563], ["O", 0.468, 0.6019, 0.1776], ["Al", 0.9182, 0.5299, 0.9088], ["Al", 0.2422, 0.7972, 0.9907], ["O", 0.0711, 0.4252, 0.2957], ["O", 0.8492, 0.5413, 0.2112], ["O", 0.0174, 0.3342, 0.696], ["O", 0.6077, 0.2854, 0.8474], ["O", 0.658, 0.6844, 0.6177], ["O", 0.6865, 0.8694, 0.3805], ["O", 0.341, 0.9328, 0.0182], ["Al", 0.8137, 0.1678, 0.2012], ["Ge", 0.4199, 0.0422, 0.9335], ["O", 0.1178, 0.1362, 0.3455], ["O", 0.8631, 0.6579, 0.9822], ["O", 0.908, 0.8593, 0.7715], ["O", 0.5083, 0.2394, 0.1549], ["O", 0.7009, 0.0391, 0.2027], ["Ge", 0.3763, 0.8833, 0.489], ["Al", 0.9567, 0.4313, 0.1803], ["Ge", 0.8356, 0.6763, 0.1328], ["O", 0.2573, 0.525, 0.6988], ["Ge", 0.9909, 0.0363, 0.3408], ["O", 0.8036, 0.4363, 0.8467], ["O", 0.7175, 0.0154, 0.5839], ["O", 0.6146, 0.4594, 0.0362], ["O", 0.635, 0.3579, 0.5243], ["Al", 0.5775, 0.9897, 0.6729], ["Al", 0.6711, 0.5161, 0.5636], ["O", 0.3524, 0.0921, 0.2026], ["Al", 0.593, 0.293, 0.6757], ["O", 0.3399, 0.659, 0.011], ["O", 0.1425, 0.5959, 0.1415], ["O", 0.0604, 0.5212, 0.5518], ["O", 0.3248, 0.025, 0.5792], ["O", 0.4191, 0.9765, 0.7878], ["O", 0.4415, 0.4688, 0.8811], ["O", 0.5698, 0.054, 0.9773], ["O", 0.9868, 0.4222, 0.0167], ["O", 0.5866, 0.1302, 0.3778], ["Al", 0.6598, 0.8813, 0.2203], ["Al", 0.2852, 0.1199, 0.354], ["Al", 0.5396, 0.0904, 0.2185], ["Al", 0.3408, 0.3648, 0.392], ["O", 0.5066, 0.9239, 0.2062], ["O", 0.0891, 0.7508, 0.6526], ["Al", 0.4925, 0.5816, 0.011], ["Al", 0.2969, 0.5575, 0.1438], ["O", 0.4278, 0.3421, 0.661], ["Al", 0.3372, 0.3604, 0.9279], ["O", 0.1426, 0.9994, 0.7558], ["Al", 0.0684, 0.8582, 0.7977], ["O", 0.432, 0.6631, 0.7165], ["O", 0.3072, 0.5372, 0.3212], ["O", 0.6966, 0.7438, 0.1558], ["Al", 0.1103, 0.7247, 0.2278], ["Ge", 0.7878, 0.905, 0.8562], ["O", 0.7453, 0.2238, 0.0532], ["Al", 0.8209, 0.1045, 0.6685], ["O", 0.2299, 0.4087, 0.4914], ["O", 0.041, 0.9107, 0.4149], ["Ge", 0.0838, 0.2941, 0.9622], ["O", 0.598, 0.4803, 0.7109], ["O", 0.9438, 0.2683, 0.2024], ["O", 0.2212, 0.8246, 0.1668], ["O", 0.8473, 0.1025, 0.3736], ["Al", 0.1574, 0.3978, 0.6391], ["O", 0.9664, 0.0972, 0.6281], ["O", 0.0212, 0.1779, 0.8775], ["O", 0.3577, 0.1952, 0.9613], ["Al", 0.3362, 0.2455, 0.1303], ["O", 0.3379, 0.4071, 0.0821], ["Al", 0.2806, 0.9381, 0.7083], ["Al", 0.6082, 0.2962, 0.3833], ["O", 0.7555, 0.0635, 0.8163], ["O", 0.9603, 0.7787, 0.1791], ["O", 0.7626, 0.2544, 0.678], ["Ge", 0.9467, 0.6073, 0.6281], ["O", 0.6396, 0.8622, 0.7847], ["O", 0.08, 0.8575, 0.9675], ["O", 0.5252, 0.1416, 0.6584], ["O", 0.1891, 0.3753, 0.8798], ["Al", 0.6089, 0.7596, 0.4747]]}, "run_times": ["r²SCAN and HSE06 on the channel's crystal in our DFT code (8 atoms): 8 s on 16 vCPUs (Intel Xeon).", "melt and quench of the insulator on the channel with PET-MAD, 10 runs (297 atoms): 915 to 1,976 s each on 16 vCPUs (AMD EPYC, Intel Xeon).", "r²SCAN relaxation of the stack in our DFT code, 10 runs (393 atoms): 153 to 537 s each on 16 vCPUs (AMD EPYC, Intel Xeon).", "melt, quench and vibrations of the glass with PET-MAD, on its energy's gradient, 6 runs (117 atoms): 3,536 to 3,741 s each on 4 vCPUs (AMD EPYC).", "r²SCAN relaxation of the glass in our DFT code, 6 runs (117 atoms): 115 to 601 s each on 16 vCPUs (AMD EPYC, Intel Xeon).", "levels of the glass in our DFT code, once with HSE06 and twice with dielectric-dependent PBE0, 6 runs (117 atoms): 158 to 299 s each on 16 vCPUs (AMD EPYC, Intel Xeon)."]}